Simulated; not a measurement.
{"formula": "Rb3ZrF7", "space_group": "Cm", "property": "effective masses", "method": {"name": "r²SCAN without spin–orbit coupling or phonons, as the bare bands' conductivity masses, averaged over each edge's carriers at 300 K", "program": "The DFT code and BoltzTraP2 26.3.1", "known_error": "We have no test on bands as narrow as its holes', whose masses depend strongly on the functional, and whose real carriers often hop as small polarons, while in our tests the electrons' masses of 12 semiconductors were 8% off HSE06's."}, "notes": ["A carrier's mass is the harmonic mean over directions.", "The distance to the next band is the least at one k-point, among the states within 0.1 eV of the edge.", "A density-of-states mass gives the effective density of states at 300 K, and can lie under the conductivity mass where a band isn't parabolic.", "Values are capped at 50 mₑ. A heavier mass is only rough, and the interpolation's noise can make it far too light.", "Coordinates of k are in the reciprocal axes of the conventional cell.", "The remaining notes are on the crystal's structure and ground state.", "The gap of a halide in r²SCAN is typically 25 to 35% too narrow, by our tests."], "caution": "The crystal's structure or ground state is in some doubt; see the notes after the results.", "structure": {"cell": {"a": 8.811, "b": 8.449, "c": 7.125, "beta": 124.28}, "sites": [["Rb", "2a", 0, 0, 0], ["Rb", "4b", 0.0044, 0.2636, 0.5062], ["Zr", "2a", 0.4548, 0, 0.9722], ["F", "2a", 0.1668, 0, 0.7643], ["F", "2a", 0.3706, 0, 0.192], ["F", "2a", 0.632, 0, 0.8669], ["F", "4b", 0.1325, 0.3351, 0.2128], ["F", "4b", 0.3792, 0.2067, 0.7813]], "relaxed_in": "r²SCAN", "starting_structure": "a calculated one from the Alexandria database"}, "values": {"electron_mass_mₑ": 0.65, "electron_masses_by_direction_mₑ": {"along b": 0.62, "at 4° from c": 0.63, "at 4° from the normal to the bc plane": 0.71}, "electron_density_of_states_mass_mₑ": 0.64, "effective_density_of_conduction_states_at_300_K_per_cm3": 1.3e+19, "conduction_bottom_at": "Γ", "distance_to_the_next_conduction_band_eV": 0.39, "hole_mass_mₑ": 32, "hole_masses_by_direction_mₑ": {"along b": 24, "at 9° from a": 24, "at 9° from the normal to the ab plane": "over 50"}, "hole_density_of_states_mass_mₑ": 27, "effective_density_of_valence_states_at_300_K_per_cm3": 3.4e+21, "valence_top_at": "zone-boundary point k = (0, 0, 0.5)", "distance_to_the_next_valence_band_eV": 0.01}, "ground_state": {"method": "r²SCAN", "program": "dft", "energy_above_hull_meV_per_atom": 0, "magnetic_order": "none"}, "notes_on_the_results": {"notes": ["The valence band comes within 0.02 eV of its top at Γ too.", "Holes, whose edge lies at the zone-boundary point k = (0, 0, 0.5): 23.5 mₑ along b, 24.5 at 9° from a and 110 at 9° from the normal to the ab plane, with a harmonic mean of 32.4. Their band comes within 0.02 eV of that edge at Γ, where the gap counts as direct. Their density-of-states mass, with all bands and valleys, is 26.5 mₑ. At the edge's own wavevector, the next band lies 0.08 eV lower. Among the states within 0.1 eV of the edge, that vertical distance falls to about 0.01 eV.", "The remaining notes are on the crystal's structure and ground state.", "Learned potentials relaxed some other structures of this formula and put them higher, and DFT didn't calculate them, so one may still be lower."]}, "run_times": {"this_property": ["r²SCAN single point with band energies (11 atoms, 45 k-points, bands at 72 k-points): 16 s on 4 vCPUs (AMD EPYC).", "r²SCAN single point with band energies, 4 runs (11 atoms, 45 k-points): from 6 s (bands at 117 k-points) to 18 s (bands at 320 k-points) on 16 vCPUs, summing to 48 s.", "BoltzTraP2, band interpolation and Boltzmann transport (11 atoms, 8 bands, 298 irreducible k-points): 11 s on 4 vCPUs (Intel Xeon).", "Together these used 15 vCPU-minutes."]}}